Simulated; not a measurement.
{"material": "amorphous Bi₄₆Al₄₀Te₁₄ oxide", "nominal_atomic_percent": {"Al": 15.56, "Bi": 17.9, "O": 61.09, "Te": 5.45}, "how_its_cells_were_made": "The learned potential PET-MAD-S 1.6 cooled 6 melts of about 101 atoms (starting temperature 3600 to 3900 K) at 80 to 86 K/ps, with its pressure corrected to DFT's, to 45% of their starting temperature, and then to 300 K in a few ps. VASP, in r²SCAN+rVV10 without spin, then relaxed each glass's atoms and volume at 0 K. Springs kept the hot anions from pairing. So fast a quench leaves more disorder than a real glass has, and the composition may really crystallise or unmix.", "cell": "Number 3 of 6. One cell's values scatter about the glass's.", "atoms_in_the_cell": {"Al": 16, "Bi": 18, "O": 61, "Te": 5}, "structure": {"method": "A learned potential's quench, last relaxed in r²SCAN+rVV10 by our DFT code.", "cubic_cell_side_angstrom": 11.426, "positions_angstrom": {"Al": [[0.84, 0.06, 7.15], [0.77, 8.24, 6.2], [6.64, 1.11, 6.73], [10.47, 11.13, 4.31], [2.46, 1.36, 9.57], [9.94, 5.33, 10.2], [5.96, 9.44, 5.76], [9.72, 6.9, 7.62], [4.82, 2.16, 8.52], [5.16, 4.28, 10.74], [7.39, 2.86, 1.35], [5.06, 5.37, 3.02], [3.49, 10.28, 1.21], [4.69, 2.87, 5.21], [1.3, 10.02, 9.99], [2.17, 2.57, 6.69]], "Bi": [[10.39, 1.65, 10.12], [5.61, 8.43, 2.87], [3.92, 10.01, 8.14], [7.68, 4.19, 8.12], [1.43, 4.09, 0.04], [10.2, 2.62, 2.11], [6.15, 11.35, 10.48], [8.93, 8.0, 4.21], [0.62, 11.1, 1.48], [7.96, 6.42, 0.95], [6.82, 7.75, 8.97], [1.49, 7.52, 2.29], [7.62, 4.44, 4.49], [9.93, 8.89, 11.03], [3.84, 2.15, 1.54], [1.39, 6.88, 9.22], [2.57, 10.57, 4.59], [3.41, 6.75, 5.7]], "O": [[6.29, 1.87, 2.26], [4.64, 5.92, 10.16], [10.76, 5.99, 8.75], [5.95, 0.74, 8.36], [0.21, 8.58, 9.7], [0.5, 3.15, 6.67], [8.21, 5.22, 9.82], [7.16, 1.93, 4.95], [4.14, 1.06, 10.05], [5.02, 6.16, 1.34], [9.9, 0.88, 3.16], [10.0, 6.65, 11.39], [1.75, 11.33, 8.81], [10.55, 7.7, 6.3], [7.1, 7.85, 11.06], [3.35, 8.65, 1.89], [8.96, 8.14, 8.72], [6.37, 3.93, 0.51], [0.2, 8.98, 1.23], [3.08, 3.48, 5.51], [0.88, 5.06, 2.1], [5.52, 4.21, 4.42], [1.7, 2.6, 1.64], [11.0, 1.04, 8.05], [5.51, 9.54, 9.53], [5.4, 2.47, 6.76], [6.04, 11.22, 5.74], [2.41, 6.68, 0.37], [2.68, 8.81, 9.38], [1.03, 9.85, 6.72], [2.14, 0.88, 6.27], [0.52, 10.38, 3.69], [9.21, 9.98, 4.62], [5.13, 10.64, 0.9], [8.38, 5.93, 7.01], [2.72, 11.31, 2.44], [7.21, 9.45, 7.22], [4.77, 9.72, 4.25], [8.37, 0.72, 7.1], [4.42, 6.85, 3.79], [8.39, 10.71, 9.5], [9.58, 3.11, 8.37], [10.99, 0.56, 5.76], [10.63, 3.9, 11.0], [2.24, 10.55, 0.01], [11.19, 10.88, 10.66], [8.49, 8.14, 2.1], [4.58, 1.43, 4.13], [5.66, 3.51, 9.27], [3.01, 2.48, 8.26], [1.9, 5.77, 4.37], [3.59, 4.17, 2.74], [1.13, 2.09, 10.44], [1.67, 7.09, 7.18], [6.9, 8.36, 4.69], [3.68, 3.53, 11.34], [8.4, 3.67, 2.64], [2.05, 8.26, 4.87], [6.85, 5.84, 3.13], [4.7, 8.57, 6.74], [8.77, 1.99, 0.69]], "Te": [[10.26, 2.22, 6.67], [6.31, 0.64, 3.8], [8.83, 10.32, 7.72], [4.2, 7.25, 0.03], [1.78, 4.11, 3.53]]}}, "density": {"method": "The volume that VASP's r²SCAN+rVV10 gave after the learned potential's quench.", "known_error": "It was 4% from the measured density (root mean square) in 45 oxide glasses and dense films.", "g_per_cm3": 6.46}, "thermal_conductivity": {"method": "Calculated by the harmonic theory of Allen and Feldman, in r²SCAN+rVV10 without spin, by our plane-wave PAW DFT code. That relaxed the cell's atoms again at its volume, to 0.003 eV/Å, and found its force constants by perturbation theory, at 500 eV and Γ. They were interpolated to 4×4×4 wavevectors, with the long-ranged forces of the Born charges. A mode's diffusivity sums its couplings to the others by the heat flux, and we gave that sum's delta function a Gaussian's standard deviation of 1.1 meV, which is four spacings of the lower half of the modes. The modes have Bose–Einstein statistics, and the structure is frozen at every temperature. Anharmonicity, the long free paths of sound waves, any electrons' heat and a film's interfaces are left out.", "known_error": "It usually reads low, and it failed its check on films. For about 55 bulk oxide glasses at room temperature, it gave a median 0.8 of the measured value, and 0.65 to 1.1 for eight in ten. About a quarter of those were measured as diffusivities, which we multiplied by our own heat capacities. For 19 oxide and nitride films the median was 0.8 too, but that range was 0.5 to 1.6, and it predicted the changes between one laboratory's films no better than assuming none. In–Zn and In–Ga–Zn oxides read 0.45 to 0.75, and no oxide of Hf or Zr could be checked. Other temperatures are nearly unchecked, and the cold values can be much lower still, as Si₃N₄'s was at 100 K.", "at_300_k_w_per_m_k": 0.538, "along_x_y_and_z_at_300_k_w_per_m_k": [0.519, 0.494, 0.601], "by_temperature_w_per_m_k": {"100 K": 0.278, "150 K": 0.376, "200 K": 0.449, "250 K": 0.501, "300 K": 0.538, "400 K": 0.585, "500 K": 0.611, "600 K": 0.626}}, "dielectric_response": {"method": "Perturbation theory in r²SCAN+rVV10 by our DFT code, on a shifted 2×2×2 mesh, with the ions' part from the harmonic modes at Γ. One soft mode can dominate that part in a cell.", "known_error": "These weren't themselves checked against measurements. In 356 oxide cells both constants were a median 2% above those of a method in VASP, whose static constant erred by about 25% against measured oxides. That one was 1.6 to 1.8 times too high for five of nine films with much La or Zr, and only 0.4 to 0.6 of the four highest measured constants, those of Nb₂O₅, SrTa₂O₆, LaLuO₃ and a bismuth borate.", "electronic_dielectric_constant": 4.26, "static_dielectric_constant": 20.9, "mean_born_charges_e": {"Al": 2.86, "Bi": 3.93, "O": -2.23, "Te": 3.87}}, "run_times": ["r²SCAN+rVV10 relaxation, perturbation theory with a field and Allen–Feldman sums in our DFT code (100 atoms): 587 s on 16 vCPUs (AMD EPYC)."]}